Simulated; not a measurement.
{"formula": "IrSe2", "space_group": "Pnma", "property": "relaxed structure and ground state", "method": {"name": "B3LYP", "program": "dft", "in_general": "The crystal is relaxed with density functional theory in a plane-wave PAW code, using B3LYP, a hybrid functional that was fitted to molecules, with a fifth of exact exchange, with spin. DFT starts from a learned potential's guess (PET-MAD or PET-OMat) where that lies near the starting structure, and from the starting structure too where the guess goes far. A few collinear magnetic orders are tried wherever a moment survives, and the relaxation keeps the starting symmetry unless such an order lowers it. All this is at 0 K, for perfectly ordered crystals, without zero-point energy, spin–orbit coupling, a Hubbard U or long-range dispersion forces. Here r²SCAN relaxes each crystal first and searches its magnetic orders. B3LYP then relaxes it again on a coarser k-mesh, and its energy is corrected to the usual mesh by the change that r²SCAN shows between the two. In HSE06, where we tested it, that leaves an error of about 2 meV per atom in an insulator, and up to 20 in a metal. Where both functionals give a crystal no moments and a gap of over 0.15 eV, and r²SCAN shows that the coarser mesh displaces its structure, that is corrected in the same way."}, "values": {"volume_Å3_per_atom": 20.62, "density_g_per_cm3": 9.4, "formation_energy_eV_per_atom": -0.432, "band_gap_eV": 1.0, "least_direct_gap_eV": 1.51, "magnetic_order": "none"}, "structure": {"cell": {"a": 21.388, "b": 3.812, "c": 6.07}, "sites": [["Ir", "4c", 0.0761, 0.25, 0.0702], ["Ir", "4c", 0.3046, 0.25, 0.0535], ["Se", "4c", 0.1228, 0.25, 0.4504], ["Se", "4c", 0.2629, 0.25, 0.6761], ["Se", "4c", 0.3604, 0.25, 0.4268], ["Se", "4c", 0.4907, 0.25, 0.7204]], "relaxed_in": "B3LYP", "starting_structure": "a measured one from the Crystallography Open Database", "before_relaxation": {"space_group": "Pnma", "cell": {"a": 20.94, "b": 3.74, "c": 5.93}, "sites": [["Ir", "4c", 0.076, 0.25, 0.073], ["Ir", "4c", 0.304, 0.25, 0.058], ["Se", "4c", 0.121, 0.25, 0.455], ["Se", "4c", 0.263, 0.25, 0.676], ["Se", "4c", 0.363, 0.25, 0.426], ["Se", "4c", 0.493, 0.25, 0.73]]}}, "measured": ["Measured at an unlisted temperature: a = 20.940 Å, b = 3.740 Å and c = 5.930 Å (Wyckoff, Crystal Structures, volume 1, 1963; COD 9009096). The relaxed volume is 6.6% larger. In the measured cell, the relaxed fractional coordinates put every atom within 0.08 Å of its measured place."], "notes_on_the_results": {"notes": ["Relaxed IrSe₂: space group Pnma, 24 atoms in the primitive cell, 20.62 Å³ per atom, 9.40 g/cm³", "Neighbours: Ir1 has 6 Se at 2.50 to 2.55 Å [IrSe₆ octahedron, angles 81 to 99°]. Ir2 has 6 Se at 2.46 to 2.56 Å [IrSe₆ octahedron, angles 82 to 99°]. Se1 has 3 Ir (1 at 2.51 and 2 at 2.54 Å). Se2 has 3 Ir (1 at 2.46 and 2 at 2.50 Å) and 1 Se at 2.58 Å. Se3 has 3 Ir (2 at 2.50 and 1 at 2.56 Å) and 1 Se at 2.58 Å. Se4 has 3 Ir (1 at 2.54 and 2 at 2.55 Å). The shortest Ir–Ir distance is 3.81 Å.", "Formation energy: −0.432 eV per atom, from fcc Ir (space group Fm-3m) and trigonal Se (space group P3_121).", "Magnetism: no moments. No lower state with moments came from a search in r²SCAN, or from a start with high spins in B3LYP.", "r²SCAN had relaxed the crystal to 19.82 Å³ per atom.", "Band gap (B3LYP): 1.00 eV, indirect, from a point near k = (0.08, 0.15, 0.02) to the zone-boundary point k = (0, 0.5, 0.5). The least direct gap is 1.51 eV, at a point near k = (0, 0, 0.1). On this structure r²SCAN's gap is 0.16 eV, and its least direct gap is 0.70 eV. Here k is in the reciprocal axes of the conventional cell."]}, "run_times": {"this_calculation": ["r²SCAN single point, 4 runs (24 atoms): from 13 s (18 k-points) to 32 s (30 k-points, spin-polarised, light settings) on 4 vCPUs (AMD EPYC), summing to 94 s.", "r²SCAN single point, 3 runs (24 atoms): from 11 s (80 k-points) to 20 s (128 k-points) on 16 vCPUs (AMD EPYC), summing to 46 s.", "r²SCAN relaxation (24 atoms, 40 k-points, 8 steps): 36 s on 16 vCPUs (AMD EPYC).", "B3LYP single point (24 atoms, 18 k-points): 71 s on 16 vCPUs (Intel Xeon).", "B3LYP single point, 2 runs (24 atoms): 38 s (30 k-points) and 1.9 min (18 k-points, spin-polarised) on 32 vCPUs (AMD EPYC).", "B3LYP single point (24 atoms, 18 k-points): 4.7 min on 16 vCPUs (AMD EPYC).", "B3LYP single point, 2 runs (24 atoms): 2.1 min (30 k-points) and 3.8 min (18 k-points, spin-polarised) on 32 vCPUs (AMD EPYC).", "PBEsol+U single point (24 atoms, 8 k-points, spin-polarised): 17 s on 4 vCPUs (AMD EPYC).", "B3LYP relaxation (24 atoms, 18 k-points, 8 steps): 4.2 min on 16 vCPUs (AMD EPYC).", "r²SCAN single point with band energies, 3 runs (24 atoms, 48 k-points): from 12 s (bands at 15 k-points) to 19 s (bands at 70 k-points) on 16 vCPUs (AMD EPYC), summing to 45 s.", "B3LYP single point with band energies (24 atoms, 30 k-points, bands at 6 k-points): 63 s on 32 vCPUs (AMD EPYC).", "Together these used 8.4 vCPU-hours."]}}